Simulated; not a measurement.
{"formula": "YSc5Ga3", "space_group": "P6_3/mcm", "property": "Bader charges", "method": {"name": "r²SCAN, with Bader's analysis of the density", "program": "our DFT code", "known_error": "In our tests on over 100 crystals, our DFT code's and VASP's mean charges of an element differed by 0.01 e in the median, and by about 0.3 e at most, in perchlorates, where our DFT code's match a calculation with all the electrons."}, "notes": ["Sites are numbered by element in the order of the structure's list, and are given only where an element's atoms differ by 0.05 e or more.", "A Bader charge is not an oxidation state: in a salt it's usually smaller, and in an alloy it also counts how the atoms share the space.", "Our own script averages the atoms' charges, and gives any maximum of the density on a bond between two like atoms of a non-metal or metalloid to those atoms.", "Electrons between the atoms, as in an electride, count as an atom's unless the density has a maximum there."], "caution": "The crystal's structure or ground state is in some doubt; see the notes after the results.", "values": {"mean_charges_e": {"Y": 1.18, "Sc": 1.24, "Ga": -2.45}, "charges_of_unlike_sites_e": {"Sc1": 1.18, "Sc2": 1.27}, "mean_basin_volumes_Å3": {"Y": 18.0, "Sc": 14.0, "Ga": 34.4}}, "structure": {"cell": {"a": 8.398, "c": 6.261}, "sites": [["Y", "2b", 0, 0, 0], ["Sc", "4d", "1/3", "2/3", 0], ["Sc", "6g", 0.3401, 0, 0.25], ["Ga", "6g", 0.6668, 0, 0.25]], "relaxed_in": "r²SCAN", "starting_structure": "a calculated one from the Alexandria database"}, "ground_state": {"method": "r²SCAN", "program": "our DFT code", "energy_above_hull_meV_per_atom": 44, "magnetic_order": "ferromagnetic"}, "notes_on_the_results": {"notes": ["The remaining notes are on the crystal's structure and ground state.", "DFT often gives a metal weak moments that the real one lacks, so this one's may not be real."]}, "run_times": {"this_property": ["Our DFT code, r²SCAN single point with Bader charges (18 atoms, 288 k-points, spin-polarised): 56 s on 16 vCPUs (AMD EPYC)."]}}